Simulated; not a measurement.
{"formula": "Nb2Se", "space_group": "C2/m", "property": "electric field gradients and quadrupole couplings", "method": {"name": "r²SCAN", "program": "dft", "known_error": "In our tests on 74 crystals, 83 quadrupole couplings of various elements lay typically 10% from the measured ones, and within 25% four times in five, though small ones can be far off."}, "notes": ["The gradients are for atoms at rest. Vzz is the tensor's principal value of largest size. A coupling is the size of eQVzz/h, for the isotope's tabulated quadrupole moment Q (Stone, IAEA, INDC(NDS)-0833, 2021). A site's number counts its element's sites in the structure's order."], "caution": "Some of these results are doubtful; see the notes after them.", "values": {"sites": {"Nb1": {"Vzz_1e21_V_per_m2": -6.52, "asymmetry": 0.25, "Vzz_axis": "at 77° to its shortest bond (to Se)", "isotope": "93Nb", "quadrupole_coupling_size_MHz": 50.4, "highest_NQR_line_MHz": 8.37}, "Nb2": {"Vzz_1e21_V_per_m2": -8.6, "asymmetry": 0.28, "Vzz_axis": "at 32° to its shortest bond (to Se)", "isotope": "93Nb", "quadrupole_coupling_size_MHz": 66.5, "highest_NQR_line_MHz": 11.0}, "Nb3": {"Vzz_1e21_V_per_m2": -7.98, "asymmetry": 0.13, "Vzz_axis": "along b", "isotope": "93Nb", "quadrupole_coupling_size_MHz": 61.8, "highest_NQR_line_MHz": 10.3}, "Nb4": {"Vzz_1e21_V_per_m2": 4.09, "asymmetry": 0.31, "Vzz_axis": "at 53° to its shortest bond (to Se)", "isotope": "93Nb", "quadrupole_coupling_size_MHz": 31.6, "highest_NQR_line_MHz": 5.23}, "Se1": {"Vzz_1e21_V_per_m2": 3.06, "asymmetry": 0.42}, "Se2": {"Vzz_1e21_V_per_m2": 5.48, "asymmetry": 0.01}}}, "structure": {"cell": {"a": 14.044, "b": 3.434, "c": 9.349, "beta": 92.41}, "sites": [["Nb", "4i", 0.0849, 0, 0.3979], ["Nb", "4i", 0.2173, 0, 0.1222], ["Nb", "4i", 0.2564, 0, 0.623], ["Nb", "4i", 0.414, 0, 0.3545], ["Se", "4i", 0.14, 0, 0.8596], ["Se", "4i", 0.4235, 0, 0.8146]], "relaxed_in": "r²SCAN", "starting_structure": "a measured one from the Crystallography Open Database"}, "ground_state": {"method": "r²SCAN", "program": "dft", "energy_above_hull_meV_per_atom": 0, "magnetic_order": "none"}, "notes_on_the_results": {"notes": ["By Löwdin's projections, Nb1's d orbitals hold 4.28 electrons, and dxy + dx²−y² − (dxz + dyz)/2 − dz² is −0.16, with z along the axis of Vzz; Nb2's d orbitals hold 4.39 electrons, and dxy + dx²−y² − (dxz + dyz)/2 − dz² is −0.23, with z along the axis of Vzz; Nb3's d orbitals hold 4.30 electrons, and dxy + dx²−y² − (dxz + dyz)/2 − dz² is −0.08, with z along the axis of Vzz. These counts move charge from anions to cations, so they compare only between sites with like neighbours, and to about 0.03 electron. A positive imbalance makes Vzz more positive, but uneven p orbitals, which aren't counted, often outweigh it.", "At Se1 and Se2, a coarser mesh of k-points may change the gradient by up to a quarter, or by 0.04 × 10²¹ V/m² where it is small."]}, "run_times": {"this_property": ["r²SCAN single point with electric field gradients, 2 runs (12 atoms): 8 s (432 k-points) and 28 s (960 k-points) on 16 vCPUs (AMD EPYC).", "r²SCAN single point (12 atoms, 432 k-points): 16 s on 16 vCPUs (AMD EPYC).", "Together these used 14 vCPU-minutes."]}}